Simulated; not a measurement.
{"formula": "BaPd(IO3)4", "space_group": "P1", "property": "relaxed structure and ground state", "method": {"name": "optB86b-vdW", "program": "VASP 6.6.1", "in_general": "The crystal is relaxed with density functional theory in VASP, a plane-wave PAW code, using optB86b-vdW, a nonlocal van der Waals functional, with spin. DFT starts from a learned potential's guess (PET-MAD or PET-OMat) where that lies near the starting structure, and from the starting structure too where the guess goes far. A few collinear magnetic orders are tried wherever a moment survives, and the relaxation keeps the starting symmetry unless such an order lowers it. All this is at 0 K, for perfectly ordered crystals, without zero-point energy, spin–orbit coupling or a Hubbard U. VASP gives the energies, forces and stresses, and our own optimiser moves the atoms and the cell, with the stress corrected for the finite cutoff."}, "structure": {"cell": {"a": 5.702, "b": 7.285, "c": 7.987, "alpha": 105.67, "beta": 93.34, "gamma": 112.78}, "sites": [["Ba", "1a", 0.0103, 0.0003, -0.0077], ["Pd", "1a", 0.2044, 0.9954, 0.4771], ["I", "1a", 0.3035, 0.6829, 0.6824], ["I", "1a", 0.315, 0.647, 0.17], ["I", "1a", 0.6197, 0.3435, 0.8451], ["I", "1a", 0.6829, 0.3095, 0.3403], ["O", "1a", 0.0306, 0.3927, 0.0994], ["O", "1a", 0.0631, 0.7687, 0.5911], ["O", "1a", 0.101, 0.79, 0.233], ["O", "1a", 0.161, 0.6788, 0.8845], ["O", "1a", 0.2786, 0.2038, 0.7171], ["O", "1a", 0.3308, 0.2223, 0.3614], ["O", "1a", 0.4422, 0.6571, 0.3899], ["O", "1a", 0.4934, 0.3293, 0.0525], ["O", "1a", 0.5754, 0.9431, 0.7743], ["O", "1a", 0.6315, 0.6034, 0.8647], ["O", "1a", 0.6717, 0.0544, 0.2151], ["O", "1a", 0.8168, 0.3249, 0.562]], "relaxed_in": "optB86b-vdW", "starting_structure": "a measured one from the Crystallography Open Database", "before_relaxation": {"space_group": "P1", "cell": {"a": 5.753, "b": 7.33, "c": 8.119, "alpha": 105.49, "beta": 94.39, "gamma": 112.42}, "sites": [["Ba", "1a", 0, 0, 0], ["Pd", "1a", 0.2128, 0.9973, 0.4757], ["I", "1a", 0.2985, 0.6913, 0.6889], ["I", "1a", 0.3077, 0.6441, 0.1756], ["I", "1a", 0.6072, 0.3428, 0.8489], ["I", "1a", 0.6821, 0.307, 0.3455], ["O", "1a", 0.0314, 0.3975, 0.0949], ["O", "1a", 0.0744, 0.7745, 0.5884], ["O", "1a", 0.1074, 0.7906, 0.2329], ["O", "1a", 0.1694, 0.6942, 0.8845], ["O", "1a", 0.2884, 0.212, 0.7066], ["O", "1a", 0.3424, 0.2166, 0.3568], ["O", "1a", 0.4244, 0.6466, 0.3865], ["O", "1a", 0.4844, 0.3097, 0.0453], ["O", "1a", 0.5784, 0.938, 0.7711], ["O", "1a", 0.6264, 0.6029, 0.8772], ["O", "1a", 0.6944, 0.0628, 0.227], ["O", "1a", 0.8134, 0.3406, 0.5641]]}}, "values": {"volume_Å3_per_atom": 16.09, "density_g_per_cm3": 5.41, "formation_energy_eV_per_atom": -0.804, "band_gap_eV": 1.91, "least_direct_gap_eV": 1.99, "magnetic_order": "none"}, "measured": ["Measured at an unlisted temperature: a = 5.753 Å, b = 7.330 Å, c = 8.119 Å, α = 105.49°, β = 94.39° and γ = 112.42° (Sun et al., Inorganic Chemistry, 2010; COD 4316840). The relaxed volume is 3.1% smaller. In the measured cell, the relaxed fractional coordinates put every atom within 0.14 Å of its measured place. One I atom's 3 nearest O in the measured crystal lie at a mean of 1.81 Å, and in the relaxed one the same atoms lie at a mean of 1.86 Å. Either the calculation or the measurement may be at fault, since published coordinates are often much less sure than the cell."], "notes_on_the_results": {"notes": ["Relaxed BaPd(IO₃)₄: space group P1, 18 atoms in the primitive cell, 16.09 Å³ per atom, 5.41 g/cm³", "Neighbours: Ba has 10 O at 2.71 to 3.28 Å [2 more O at 3.86 to 3.90 Å]. Pd has 4 O (2 at 2.00 and 2 at 2.02 Å) [PdO₄ square, angles 87 to 93°]. I1 and I2 have 4 O (3 at 1.83 to 1.90 and 1 at 2.49 to 2.50 Å) [IO₃ trigonal pyramid]. I3 and I4 have 3 O at 1.83 to 1.89 Å [IO₃ trigonal pyramid]. O1, O8, O9, O10 and O11 have 1 I at 1.83 to 1.86 Å and 1 Ba at 2.71 to 2.77 Å. O2, O5 and O6 have 1 I at 1.88 to 1.90 Å, 1 Pd at 2.00 to 2.02 Å (I–O–Pd 114 to 119°) and 1 Ba at 3.03 to 3.28 Å. O3 has 1 I at 1.90 Å, 1 Pd at 2.00 Å (I–O–Pd 116°) and 1 Ba at 2.90 Å. O4 has 2 I at 1.85 and 2.50 Å and 1 Ba at 2.74 Å. O7 has 2 I at 1.83 and 2.49 Å (137° apart). O12 has 1 I at 1.84 Å. The shortest Ba–Pd distance is 3.98 Å.", "Formation energy: −0.804 eV per atom, from bcc Ba (space group Im-3m), fcc Pd (space group Fm-3m, ferromagnetic in optB86b-vdW, unlike the real metal), solid I₂ (space group Cmce) and O₂ molecules.", "Magnetism: no moments survive from a start with parallel spins.", "Band gap (optB86b-vdW): 1.91 eV, indirect, from the zone-boundary point k = (0, 0, 0.5) to a point near k = (0.03, 0.43, −0.28). The least direct gap is 1.99 eV, at a point near k = (0.05, 0.43, −0.34). Here k is in the reciprocal axes of the conventional cell."]}, "run_times": {"this_calculation": ["VASP, optB86b-vdW single point, 2 runs (18 atoms): 63 s (24 k-points, spin-polarised, light settings) and 91 s (80 k-points) on 32 vCPUs (AMD EPYC).", "The learned potential PET-OMat, finite-difference Hessian to precondition DFT's relaxation (18 atoms): 17 s on 4 vCPUs (AMD EPYC).", "VASP, optB86b-vdW relaxation (18 atoms, 24 k-points, 4 steps): 2.8 min on 32 vCPUs (AMD EPYC).", "VASP, optB86b-vdW single point with band energies (18 atoms, 48 k-points, bands at 219 k-points): 5.3 min on 32 vCPUs (AMD EPYC).", "Together these used 5.7 vCPU-hours."]}}